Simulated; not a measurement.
{"formula": "KPtIO6", "space_group": "P312", "property": "lattice thermal conductivity", "of": {"temperature_K": 600}, "method": {"name": "the phonons' Boltzmann equation with three-phonon, four-phonon and isotope scattering, and wave-like tunnelling between branches, on forces from r²SCAN", "program": "The DFT code, phono3py 4.13 and FourPhonon 1.3, with our own scripts for the force constants", "known_error": "In our test of r²SCAN near 300 K on 44 crystals that are bonded in three dimensions, it lay typically 13% above single crystals' measured values and 50% above polycrystals', and one in ten was off by a factor of 2."}, "notes": ["The crystal is taken as perfectly ordered, and any mixing of its elements on one kind of site, as in a solid solution, would usually lower the conductivity, and greatly if their masses differ widely.", "The conductivity is a mean over directions, for the perfect lattice as it is at 0 K, whether or not that survives to this temperature.", "The force constants were fitted to the forces in 158 randomly displaced supercells, with Born charges found by perturbation theory with r²SCAN.", "The strongest bonds set the cubic forces' share, which says little of a loosely held atom.", "The carriers' medians are weighted by the heat that each mode carries, and that of the free path needn't be the product of the other two. These medians follow whichever modes still carry the heat, so more scattering can raise them.", "The carriers' speed along a direction is only its part that way, and the figures that name no direction are of the mean.", "Branches are counted from the lowest at each wavevector.", "The phonons' mesh has 1,089 wavevectors, and a listed mode's share of the heat is that of all its equivalent wavevectors together. The modes nearest Γ also stand for the longer waves that the mesh misses, so their shares, and those of the lowest frequencies, depend on the mesh. The four-phonon rates are sampled at random, so the lifetime and share of a mode that is scattered mostly that way can be far off.", "Tunnelling between branches is in the conductivity, and is left out of the shares of the heat and of the medians.", "Wavevectors q are in the reciprocal axes of the conventional cell.", "The values leave out spin–orbit coupling.", "The remaining notes are on the crystal's structure and ground state.", "In our tests on compounds of Rh, Ir, Pd, Pt or Au with oxygen or a halogen, the gap in r²SCAN was typically 30 to 50% narrower than HSE06's, which may itself be too wide.", "With spin–orbit coupling a gap in r²SCAN is usually too narrow, so it needn't be nearer the real one than the gap without."], "values": {"conductivity_W_per_m_K": 3.8, "conductivity_by_axis_W_per_m_K": {"a": 5.5, "b": 5.5, "c": 0.55}, "isotopically_pure_conductivity_W_per_m_K": 3.8, "conductivity_in_100_nm_grains_W_per_m_K": 3.0, "conductivity_by_axis_within_one_100_nm_grain_W_per_m_K": {"a": 4.3, "b": 4.3, "c": 0.47}, "frequency_below_which_heat_is_carried_in_100_nm_grains_cm-1": {"50%": 77, "90%": 223}, "percent_of_heat_by_the_lowest_three_branches_in_100_nm_grains": 71, "lattice_thermal_diffusivity_mm2_per_s": 1.6, "isochoric_heat_capacity_MJ_per_m3_K": 2.44, "heat_carriers": {"median_free_path_nm": 14, "median_speed_km_per_s": 2.8, "median_lifetime_ps": 5.7, "percent_of_heat_capacity_that_carries_half_the_heat": 1.9}, "heat_carriers_along_the_best_direction": {"median_speed_km_per_s": 2.4, "median_lifetime_ps": 5.7, "percent_of_heat_capacity_that_carries_half_the_heat": 1.1}, "heat_carriers_along_the_worst_direction": {"median_speed_km_per_s": 1.3, "median_lifetime_ps": 6.6, "percent_of_heat_capacity_that_carries_half_the_heat": 0.31}, "frequency_below_which_heat_is_carried_cm-1": {"50%": 70, "90%": 208}, "percent_of_heat_by_frequency_cm-1": {"0 to 50": 28, "50 to 100": 47, "100 to 150": 9, "150 to 200": 4, "200 to 250": 5, "250 to 300": 3, "over 300": 4}, "percent_of_heat_by_branch": {"1": 14, "2": 26, "3": 37, "4": 1, "5": 5, "6": 2, "7 to 27": 16}, "modes_that_carry_the_most_heat": [{"branch": 3, "at": "q = (1/11, 0, 0)", "equivalent_wavevectors": 6, "frequency_cm-1": 39, "speed_km_per_s": 5.7, "lifetime_ps": 31, "percent_of_heat": 8.3}, {"branch": 2, "at": "q = (1/11, 0, 0)", "equivalent_wavevectors": 6, "frequency_cm-1": 19, "speed_km_per_s": 2.8, "lifetime_ps": 57, "percent_of_heat": 3.6}, {"branch": 3, "at": "q = (1/11, 0, 1/9)", "equivalent_wavevectors": 12, "frequency_cm-1": 41, "speed_km_per_s": 5.5, "lifetime_ps": 8.7, "percent_of_heat": 3.6}, {"branch": 3, "at": "q = (2/11, 0, 1/9)", "equivalent_wavevectors": 12, "frequency_cm-1": 77, "speed_km_per_s": 5.3, "lifetime_ps": 7.9, "percent_of_heat": 2.4}, {"branch": 3, "at": "q = (1/11, 1/11, 0)", "equivalent_wavevectors": 6, "frequency_cm-1": 66, "speed_km_per_s": 5.3, "lifetime_ps": 11, "percent_of_heat": 2.0}, {"branch": 3, "at": "q = (2/11, −1/11, 1/9)", "equivalent_wavevectors": 6, "frequency_cm-1": 65, "speed_km_per_s": 5.1, "lifetime_ps": 13, "percent_of_heat": 1.9}, {"branch": 3, "at": "q = (2/11, 0, 2/9)", "equivalent_wavevectors": 12, "frequency_cm-1": 78, "speed_km_per_s": 5.1, "lifetime_ps": 7.0, "percent_of_heat": 1.9}, {"branch": 2, "at": "q = (1/11, 0, 1/9)", "equivalent_wavevectors": 12, "frequency_cm-1": 21, "speed_km_per_s": 2.6, "lifetime_ps": 18, "percent_of_heat": 1.6}], "heat_capacity_weighted_anharmonic_linewidth_percent_of_frequency": 2.6, "cubic_forces_at_classical_thermal_displacements_percent_of_harmonic": 18, "four_phonon_percent_of_heat_carrying_phonons_scattering": 17, "tunnelling_percent_of_conductivity": 5}, "structure": {"cell": {"a": 5.184, "c": 6.02}, "sites": [["K", "1a", 0, 0, 0], ["Pt", "1d", "1/3", "2/3", 0.5], ["I", "1f", "2/3", "1/3", 0.5], ["O", "6l", 0.3753, 0.0146, 0.6772]], "relaxed_in": "r²SCAN", "starting_structure": "a calculated one, made by putting other elements into a structure from the Materials Project or the Crystallography Open Database and relaxing it with the learned potential PET-OMat"}, "ground_state": {"method": "r²SCAN", "program": "dft", "energy_above_hull_meV_per_atom": 0, "magnetic_order": "none"}, "notes_on_the_results": {"notes": ["The conductivity would be 21% higher without four-phonon scattering, and unchanged in the relaxation-time approximation.", "Our own correction for the longest sound waves, which phono3py's mesh samples poorly, gives 8% of the conductivity.", "The grains' walls are taken to scatter every phonon. The conductivity in grains includes 0.20 W/(m K) of tunnelling, which was calculated again with the walls' scattering added to the modes' widths. The values by axis within one grain include tunnelling.", "Tunnelling isn't calculated again for the mean values without four-phonon scattering and with one isotope of each element, but is held at 0.20 W/(m K).", "By the fitted force constants, the lowest optical mode at Γ is 107 cm⁻¹, moving the atoms mostly perpendicular to c, with 91% of its kinetic energy on K; and the lowest mode of the waves that double the cell, at A, is 32 cm⁻¹, moving the atoms mostly perpendicular to c, with 47% of its kinetic energy on Pt, 30% on I and 23% on O. Under 40 cm⁻¹ the fit can be off by tens of cm⁻¹, and can hide a weak instability. A mode can be low because its atoms are heavy, so these shares needn't show which atom is held most loosely.", "A separate calculation of its harmonic spectrum, by frozen waves, found no imaginary mode at its own wavevectors."]}, "run_times": {"this_property": ["Drawing of randomly displaced supercells: 1 s on 4 vCPUs (AMD EPYC).", "r²SCAN single point, 160 runs: from 7 s (27 atoms, 6 k-points) to 49 s (45 atoms, 2×2×2 k-mesh) on 4 vCPUs (Intel Xeon), summing to 67 min.", "r²SCAN single point, 2 runs (45 atoms, 12 k-points): 14 to 16 s each on 16 vCPUs (Intel Xeon).", "r²SCAN DFPT permittivity and Born charges with their ground state (9 atoms, 150 k-points, further k-points of its own for the field's response): 11 s on 16 vCPUs (Intel Xeon).", "phono3py and FourPhonon, phonon Boltzmann transport with three-phonon scattering and randomly sampled four-phonon processes, after a fit of force constants to given forces (9 atoms, 1,089 three-phonon q-points): 5.1 min on 16 vCPUs (AMD EPYC).", "Together these used 6.0 vCPU-hours."]}}